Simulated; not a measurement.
{"formula": "LaBO3", "space_group": "Pnma", "property": "elastic stiffness", "method": {"name": "r²SCAN, from the stresses under strains of about 1% with the atoms relaxed, at 0 K", "program": "dft", "known_error": "In our tests of r²SCAN on semiconductors and insulators without moments, the bulk modulus was typically 6% from the measured one (167 crystals), and the shear modulus 4%, mostly too high (57)."}, "notes": ["The constants are the independent ones, in Voigt's notation, with x along a and y in the plane of a and b.", "The first three moduli are a polycrystal's, as Hill's means of Reuss's and Voigt's bounds, and they give the sound speeds and the Debye temperature. The hydrostatic bulk modulus is a single crystal's, in the limit of zero pressure. The minimum conductivity is Cahill's estimate of what vibrations alone would carry in the same solid fully disordered, at high temperature, and isn't the crystal's.", "An elastically stable crystal can still have unstable vibrations.", "The remaining notes are on the crystal's structure and ground state.", "The gap in r²SCAN is typically 20 to 30% too narrow, by our tests."], "structure": {"cell": {"a": 5.868, "b": 5.116, "c": 8.261}, "sites": [["La", "4c", 0.2435, 0.25, 0.0845], ["B", "4c", 0.0826, 0.25, 0.7393], ["O", "4c", 0.096, 0.25, 0.5739], ["O", "8d", 0.0868, 0.0183, 0.8234]], "relaxed_in": "r²SCAN", "starting_structure": "a measured one from the Crystallography Open Database"}, "values": {"bulk_modulus_GPa": 113, "shear_modulus_GPa": 51.7, "young_modulus_GPa": 135, "poisson_ratio": 0.3, "elastically_stable": true, "elastic_constants_GPa": {"C11": 131, "C12": 62.5, "C13": 91.3, "C22": 251, "C23": 91.0, "C33": 178, "C44": 63.8, "C55": 62.9, "C66": 41.5}, "density_g_per_cm3": 5.3, "hydrostatic_bulk_modulus_GPa": 109, "bulk_modulus_bounds_GPa": [109, 117], "shear_modulus_bounds_GPa": [48.7, 54.7], "universal_anisotropy_index": 0.69, "bulk_over_shear_modulus": 2.18, "young_moduli_along_x_y_z_GPa": [83.4, 202, 104], "linear_compressibilities_along_x_y_z_per_TPa": [5.38, 1.97, 1.85], "longitudinal_sound_speed_km_per_s": 5.86, "transverse_sound_speed_km_per_s": 3.12, "mean_sound_speed_km_per_s": 3.49, "debye_temperature_K": 449, "minimum_lattice_thermal_conductivity_W_per_m_K": 1.3}, "measured": ["Measured on LaBO3 (high-temperature monoclinic, P21/m): density 5.12 g/cm³ (X-ray density).", "Measured on LaBO3 (high-temperature monoclinic, P21/m): density 5.06 g/cm³ (directly measured density)."], "ground_state": {"method": "r²SCAN", "program": "dft", "energy_above_hull_meV_per_atom": 0, "magnetic_order": "none"}, "run_times": {"this_property": ["r²SCAN relaxation in a fixed cell for the elastic constants, 7 runs (20 atoms, 72 k-points): from 6 s (2 steps) to 75 s (7 steps) on 16 vCPUs, summing to 4.1 min."]}}